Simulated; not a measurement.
{"formula": "VPd5Au4", "space_group": "P4/mmm", "property": "plasma frequency and Fermi velocity", "method": {"name": "r²SCAN", "program": "The DFT code and BoltzTraP2 26.3.1", "known_error": "In our tests on 28 metals, its plasma frequencies missed the measured ones by 13% in the median and were mostly too high, most of all in the magnets Fe and FeSn, at 1.7 and 2.6 times the measured."}, "notes": ["BoltzTraP2 interpolated the bands from 2114 irreducible k-points. The sums over the Fermi surface are at 300 K, without spin–orbit coupling, averaged over magnetic domains. The plasma frequency is Drude's, unscreened. All electrons are taken to have one mean free path λ, which isn't calculated. Correlations that make electrons heavier are left out.", "These are the figures of the magnetic order that is given, and can change much with that order.", "The remaining notes are on the crystal's structure and ground state.", "r²SCAN can give a metal moments that are too large, or that the real one lacks, and can choose the wrong order."], "caution": "The crystal's structure or ground state is in some doubt; see the notes after the results.", "structure": {"cell": {"a": 2.819, "c": 19.908}, "sites": [["V", "1a", 0, 0, 0], ["Pd", "1d", 0.5, 0.5, 0.5], ["Pd", "2h", 0.5, 0.5, 0.0896], ["Pd", "2h", 0.5, 0.5, 0.2964], ["Au", "2g", 0, 0, 0.1951], ["Au", "2g", 0, 0, 0.3983]], "relaxed_in": "r²SCAN", "starting_structure": "a calculated one from the Alexandria database"}, "values": {"plasma_frequency_eV": 4.6, "rms_fermi_velocity_1e5_m_per_s": 4.52, "resistivity_times_mean_free_path_1e-16_ohm_m2": 11.8, "lowest_plasma_frequency_eV": 2.83, "highest_plasma_frequency_eV": 5.27, "resistivity_times_mean_free_path_along_best_axis_1e-16_ohm_m2": 8.95, "resistivity_times_mean_free_path_along_worst_axis_1e-16_ohm_m2": 31.9}, "ground_state": {"method": "r²SCAN", "program": "dft", "energy_above_hull_meV_per_atom": 30, "magnetic_order": "antiferromagnetic"}, "notes_on_the_results": {"notes": ["The plasma frequency is 5.27 eV in the ab plane and 2.83 along c, with a root mean square of 4.60. On their own k-mesh, these sums have 0.63 states per eV and atom at the Fermi level.", "The resistivity times λ is 8.95 × 10⁻¹⁶ Ω m² in the ab plane and 31.9 along c, with a harmonic mean of 11.8.", "The remaining notes are on the crystal's structure and ground state.", "In its magnetic order, a distortion strains the crystal by up to 0.3%, which is averaged out in the structure that is given."]}, "run_times": {"this_property": ["r²SCAN single point with band energies, 25 runs (20 atoms, 648 k-points, spin-polarised): from 1.9 min (bands at 218 k-points) to 3.4 min (bands at 235 k-points) on 16 vCPUs (AMD EPYC), summing to 65 min.", "BoltzTraP2, band interpolation and Boltzmann transport, 5 runs (20 atoms, 40 bands): from 10 s (56 irreducible k-points) to 43 s (2,114 irreducible k-points) on 4 vCPUs (AMD EPYC), summing to 99 s.", "Together these used 17 vCPU-hours."]}}